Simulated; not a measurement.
{"formula": "Bi2O2(SeO4)", "space_group": "Ccce", "property": "point defect", "of": {"defect": "V on Bi's site"}, "method": {"name": "HSE06 supercell at one k-point, with the atoms held where r²SCAN left them after a search in PBEsol, and corrected for its size", "program": "VASP 6.6.1, with our DFT code for the band gap and the permittivities, and pydefect 0.10.1 for the correction", "known_error": "Twelve levels of V to Ni in five semiconductors, none an oxide or halide, lay 0.2 eV too near the valence band on average and up to 0.75."}, "notes": ["Charges from +2 to −2 were calculated, in a supercell of 72 atoms whose images lie 10.0 Å apart. There, at one mean-value k-point, away from Γ, VASP relaxed 28 defect structures with PBEsol, and then, with r²SCAN, the best at each charge that the defect held. A relaxation stops, often at its first step in the second functional, once it is predicted to gain under 4 meV more in the first or 8 meV in the second, and that gain is counted. One that runs out of steps may have up to 50 meV left. The size correction (after Kumagai and Oba) uses a static permittivity of 23 to 63 by axis.", "Only the nearest neighbours are listed, so longer bonds may be left out.", "The remaining notes are on the crystal's structure and ground state.", "With spin–orbit coupling a gap in r²SCAN is usually too narrow, so it needn't be nearer the real one than the gap without."], "caution": "Some of these results are doubtful; see the notes after them.", "values": {"host_band_gap_eV": 3.53, "stable_charges": [2, 0, -1, -2], "transition_levels": [{"charges": "+2/0", "above_valence_band_eV": 1.3, "below_conduction_band_eV": 2.23}, {"charges": "0/-1", "above_valence_band_eV": 2.21, "below_conduction_band_eV": 1.32}, {"charges": "-1/-2", "above_valence_band_eV": 2.28, "below_conduction_band_eV": 1.25}]}, "structure": {"origin_choice": 2, "cell": {"a": 5.727, "b": 15.221, "c": 5.746}, "sites": [["Bi", "8f", 0, 0.5788, 0.25], ["Se", "4a", 0, 0.25, 0.25], ["O", "8h", 0.25, 0, 0.0116], ["O", "16i", 0.1569, 0.1803, 0.4063]], "relaxed_in": "r²SCAN", "starting_structure": "a guess, made by putting other elements into another crystal's structure, and relaxing or resizing it with learned potentials"}, "ground_state": {"method": "r²SCAN", "program": "our DFT code", "energy_above_hull_meV_per_atom": 9, "magnetic_order": "none"}, "notes_on_the_results": {"notes": ["VASP then ran HSE06 on six of the defect's structures and on the perfect cell, with the atoms held. Those are the states that were stable in r²SCAN or might become so, with any other spin that lay lowest in PBEsol but that neither of the two could hold, and the hybrid hasn't tested any other charge. The valence-band top is the perfect cell's highest level, moved by r²SCAN's step from its k-point to the true top, and the gap of 3.5 eV is HSE06's by our DFT code. These values leave out spin–orbit coupling, which narrows the ground state's gap by 0.48 eV.", "As the Fermi level rises through the gap, the defect's charge goes from +2 to 0, then −1, then −2. (+2/0) lies 1.30 eV above the valence-band top and 2.23 eV below the conduction-band bottom. It takes more than one electron at once (negative U), and there the charge +1 lies 0.49 eV higher. (0/−1) lies 2.21 eV above the valence-band top and 1.32 eV below the conduction-band bottom. (−1/−2) lies 2.28 eV above the valence-band top and 1.25 eV below the conduction-band bottom.", "Counting from the valence-band top, the study from r²SCAN's energies, in the same gap, has (+2/0) at 1.16 eV; (0/−2) at 2.12 eV.", "At a charge of +2, it has 5 O at 1.68 to 2.19 Å, where Bi had 8 O at 2.32 to 2.66 Å (of which 3 O are now 3.23 to 3.44 Å away), and lies 0.7 Å off the site, and one O atom has moved 0.8 Å towards the defect's site. At a charge of 0, it has 5 O at 1.58 to 2.06 Å, where Bi had 8 O at 2.32 to 2.66 Å (of which 3 O are now 3.44 to 3.49 Å away), and lies 0.7 Å off the site, and one O atom has moved 1.9 Å towards the defect's site. At a charge of −1, with one unpaired electron and 86% of the atoms' spin on one V, it has 5 O at 1.59 to 2.11 Å, where Bi had 8 O at 2.32 to 2.66 Å (of which 3 O are now 3.36 to 3.44 Å away), and lies 0.6 Å off the site, and one O atom has moved 1.8 Å towards the defect's site. At a charge of −2, it has 4 O at 1.65 to 1.87 Å, where Bi had 8 O at 2.32 to 2.66 Å (of which 4 O are now 2.89 to 3.15 Å away), and lies 0.3 Å off the site, and 2 O atoms have moved 1.2 to 1.3 Å towards the defect's site.", "At a charge of 0, HSE06 leaves a force of 1.4 eV/Å, net of any in the perfect cell, on an atom, so that state might gain up to some tenths of an eV by relaxing.", "Where V has a partly filled d or f shell, its levels are less sure, since its structures and spins come from semilocal functionals, and a hybrid too can misplace such a shell. Not every starting structure settled in the search for a distortion that traps an electron at a charge of +2, so a lower state at a charge of +1 may have been missed.", "The charge −1 is stable by only 0.03 eV, which is within this method's error, so it may not be stable at all. In such a compound of Bi, HSE06's gap may be too wide as well as too narrow, and the levels' depths err with it.", "The remaining notes are on the crystal's structure and ground state.", "Without spin–orbit coupling, a wide gap in r²SCAN of an oxide of Bi is typically within about 10% of the measured edge of absorption."]}, "run_times": {"this_property": ["Our DFT code, r²SCAN single point, 2 runs (18 atoms): 10 s (36 k-points) and 22 s (160 k-points) on 4 vCPUs (AMD EPYC).", "Our DFT code, HSE06 single point with band energies (18 atoms, 36 k-points, bands at 3 k-points): 70 s on 16 vCPUs (AMD EPYC).", "Our DFT code, r²SCAN single point with band energies (18 atoms, 72 k-points, bands at 4 k-points): 17 s on 4 vCPUs (AMD EPYC).", "Our DFT code, r²SCAN DFPT Γ-point phonons, permittivity and Born charges with their ground state (18 atoms, 75 k-points, further k-points of its own for the field's response): 56 s on 16 vCPUs (AMD EPYC).", "pydefect, finite-size charge corrections, 38 runs: 2 to 7 s each on 4 vCPUs (AMD EPYC), summing to 1.9 min.", "Its runs, timed or not, include those on the perfect crystal, and the semilocal search for the defect's structures."]}}